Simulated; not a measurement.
{"film": "amorphous InGaZnO₄ of low density (5.24 g/cm³)", "defect": "one added H", "method": "Plane-wave PAW DFT in VASP 6.6.1, with the potentials In_d, Ga_d_GW, Zn, O and H, at 450 eV, in a periodic amorphous cell of about 72 metal atoms, made self-consistent at the one k-point (¼, ¼, ¼). Each run begins with a rough one in PBEsol, which in a charged cell gives a BRMIX warning, as it starts from neutral atoms. Every run is a single point at a structure that r²SCAN relaxed in our DFT code, in a cell that a learned potential had quenched. A defect's structure is a minimum from a search about one site. It needn't be the lowest there, nor its charge the stable one. The cell has one defect for about 100 O, and a uniform background cancels any charge. Its O are matched to the perfect film's by the least movement, which also names any vacant site, and a distance from the defect is from the nearest of that site and its H. The O K edge is the absorption of X-rays by one O's 1s electron, in the dipole approximation, as the mean of three polarisations. The cell is made self-consistent, without spin, with a whole 1s electron or half of one taken from that O and from the cell, in the meta-GGA r²SCAN or LAK. With that density held, the empty levels are found at four special k-points. A line's energy is its level, plus the cost in total energy of the whole hole in the same functional, plus one constant for each method, which puts crystalline ZnO's highest peak at 537.6 eV, the median of seven published spectra, which span 1.1 eV. Lines are Gaussians, 1 eV wide at half height, and there are no vibrations or excitations of a second electron. Everything is for 528 to 548 eV. The edge is where the cross-section first reaches 0.25 Mb, the mean energy is weighted by it, and a peak is a maximum that stands out by 3% of the highest. An initial-state shift is the depth of r²SCAN's 1s level with no hole, less the mean in the perfect cell. For that, the levels of the half of the atoms that lie furthest from the defect are aligned with the perfect cell's. The O is the hydroxyl's, or at a vacancy the one within 4 Å whose level the vacancy changes most, up or down. It's compared with the O at the same site of the perfect film. A film's spectrum would be the mean over all its O. The initial-state shifts aren't corrected for the charged defect's periodic images or background. In, Ga and Zn count as bonded to O within 2.65, 2.35 and 2.5 Å, and to H within 2.45, 2.2 and 2.25, and H to O within 1.3.", "film's_making": "The film is modelled by 8 cubic, periodic and stoichiometric cells of 168 atoms, with no surface and no hydrogen of their own. A learned potential cooled each from a melt, at 10 K/ps from 1,900 to 700 K, in a swollen box that it then released, which left it less dense, with wider voids. r²SCAN relaxed the cells to zero pressure, though a cube keeps a shear stress of about 1 GPa, and aged them: it put a vacancy (neutral, and +2) or a proton at each O, or a hydride beside each metal atom, relaxed, undid that and relaxed again, and kept any form that was over 0.04 eV lower with no O–O or metal–metal bond. A wider search can still find lower ones. A sputtered or ALD film isn't made so, and its structure may differ.", "known_errors": "At three sites in r²SCAN with a whole hole, a 3×3×3 mesh in place of the four k-points changed the cross-section by 1% on average, and moved the edge and peaks by at most 0.1 eV, though a faint peak can come or go. No larger cell was tried, and no second code has repeated a spectrum.", "lab_check": "Six measured peaks of crystalline β-Ga₂O₃, In₂O₃ and Mg(OH)₂ were compared with our nearest ones. On the scale that we had fixed beforehand, from the highest peaks of ZnO and MgO, r²SCAN's with a whole hole were 1.0 eV off on average, or 30% of the peaks' spacing, which misses our bar of 15%. That matched different peaks of MgO, so after seeing the spectra we set the scale here on ZnO alone. On it the miss is 0.5 eV (15%) with a whole hole in either functional, which is no fresh test. Half a hole does as well on the oxides, but gives no separate first peak in the hydroxide. The heights weren't checked, and we found no measured spectrum of a film like these or of a defect.", "series": "O K edges: added H atoms in amorphous InGaZnO₄ of low density (5.24 g/cm³)", "cell": {"name": "cell 4, site 95", "atoms_with_no_defect": "In24 Ga24 Zn24 O96", "side_Å": 13.5, "film's_density_g/cm³": 5.24}, "charge": "+1", "hydrogen_is": "a hydroxyl", "atoms_within_4_Å_of_the_defect_or_described_below,_by_their_numbers_in_this_cell,_xyz_in_Å": "H 168: 0.00 0.00 0.00; O 105: -0.26 -0.44 -0.82; O 117: -0.11 1.53 1.83; O 123: 1.15 -1.17 1.88; In 20: -2.03 0.35 -1.65; Zn 56: -0.39 -0.25 2.67; Zn 70: -0.43 -2.62 -0.64; Zn 67: 1.31 -0.73 -2.29; O 73: -2.45 1.88 -0.14; O 165: -2.01 -1.19 2.14; O 91: 2.79 1.24 0.88; Ga 26: -1.45 2.66 1.26; Ga 45: 2.83 -0.43 1.72; Zn 53: 1.56 2.39 1.76; O 95: 3.03 -0.28 -1.68; O 126: 0.62 -2.56 -2.32; O 139: -2.32 -2.78 -0.34; O 94: 0.65 -3.62 0.60; Ga 29: 3.43 1.35 -0.83; In 17: -3.57 -1.31 0.73; O 87: 1.20 0.61 -3.67; Ga 30: 1.15 -2.99 2.24", "O": "atom 105", "is": "a hydroxyl's O", "neighbours_(and_how_many_O_each_metal_has)": "In at 2.11 Å (5 O), Zn at 2.17 Å (4 O), Zn at 2.19 Å (4 O); H at 0.973 Å", "from_the_defect_Å": 0.97, "in_the_perfect_film": "In at 2.05 Å (5 O), Zn at 2.06 Å (4 O), Zn at 2.06 Å (4 O), Zn at 2.09 Å (4 O)", "moved_from_there_Å": 0.18, "initial-state_shift_in_r²SCAN_eV": 1.41, "of_which_the_change_from_the_perfect_film_eV": 1.18, "absorption_in_the_perfect_film": {"cross-section_in_Mb_at_every_0.5_eV_from_528_eV": {"r²SCAN, whole hole": "0.00 0.00 0.00 0.00 0.01 0.09 0.23 0.31 0.36 0.41 0.52 0.72 0.96 1.06 1.03 1.00 0.99 1.00 1.01 0.83 0.61 0.50 0.47 0.45 0.44 0.37 0.36 0.38 0.36 0.34 0.36 0.36 0.32 0.31 0.32 0.31 0.31 0.35 0.41 0.42 0.39", "r²SCAN, half a hole": "0.00 0.00 0.00 0.00 0.03 0.10 0.21 0.34 0.42 0.47 0.55 0.68 0.81 0.93 1.02 1.12 1.18 1.25 1.28 1.13 0.89 0.73 0.67 0.65 0.56 0.49 0.50 0.48 0.44 0.45 0.44 0.39 0.37 0.38 0.37 0.36 0.37 0.42 0.45 0.44 0.41", "LAK, whole hole": "0.00 0.00 0.00 0.00 0.03 0.13 0.24 0.30 0.35 0.41 0.55 0.79 1.00 1.00 0.96 1.01 0.98 0.98 0.96 0.73 0.53 0.46 0.45 0.44 0.41 0.35 0.34 0.37 0.36 0.35 0.36 0.34 0.31 0.32 0.32 0.32 0.32 0.35 0.39 0.38 0.35"}, "peaks_in_eV_(and_Mb)": {"r²SCAN, whole hole": "534.5 (1.06), 536.8 (1.02)", "r²SCAN, half a hole": "536.8 (1.29), 547.0 (0.45)", "LAK, whole hole": "534.2 (1.02), 535.6 (1.02), 541.7 (0.37), 547.1 (0.39)"}, "edge_eV": {"r²SCAN, whole hole": 531.1, "r²SCAN, half a hole": 531.17, "LAK, whole hole": 531.05}, "mean_energy_eV": {"r²SCAN, whole hole": 538.19, "r²SCAN, half a hole": 538.41, "LAK, whole hole": 538.11}}, "absorption_with_the_defect": {"cross-section_in_Mb_at_every_0.5_eV_from_528_eV": {"r²SCAN, whole hole": "0.00 0.00 0.00 0.00 0.00 0.00 0.00 0.00 0.02 0.12 0.23 0.25 0.34 0.53 0.84 1.09 1.30 1.51 1.55 1.47 1.29 1.00 0.73 0.49 0.41 0.41 0.35 0.33 0.35 0.33 0.32 0.34 0.34 0.35 0.41 0.45 0.43 0.42 0.43 0.41 0.39", "r²SCAN, half a hole": "0.00 0.00 0.00 0.00 0.00 0.00 0.00 0.00 0.03 0.11 0.21 0.30 0.34 0.40 0.51 0.61 0.73 0.89 1.09 1.44 1.71 1.75 1.43 1.00 0.79 0.64 0.51 0.48 0.46 0.42 0.42 0.39 0.38 0.44 0.49 0.48 0.48 0.51 0.50 0.47 0.46", "LAK, whole hole": "0.00 0.00 0.00 0.00 0.00 0.00 0.00 0.00 0.03 0.14 0.22 0.25 0.37 0.61 0.94 1.19 1.36 1.45 1.47 1.48 1.21 0.84 0.61 0.45 0.41 0.40 0.35 0.32 0.34 0.32 0.31 0.33 0.34 0.35 0.40 0.44 0.42 0.42 0.44 0.41 0.39"}, "peaks_in_eV_(and_Mb)": {"r²SCAN, whole hole": "536.8 (1.56), 545.5 (0.45)", "r²SCAN, half a hole": "538.3 (1.77)", "LAK, whole hole": "537.3 (1.49), 545.5 (0.44)"}, "edge_eV": {"r²SCAN, whole hole": 533.44, "r²SCAN, half a hole": 533.21, "LAK, whole hole": 533.5}, "mean_energy_eV": {"r²SCAN, whole hole": 539.12, "r²SCAN, half a hole": 539.76, "LAK, whole hole": 539.04}}, "change_from_the_perfect_film_eV": {"edge": {"r²SCAN, whole hole": 2.34, "r²SCAN, half a hole": 2.04, "LAK, whole hole": 2.45}, "mean energy": {"r²SCAN, whole hole": 0.92, "r²SCAN, half a hole": 1.35, "LAK, whole hole": 0.92}}, "run_times": ["r²SCAN ground state, with core levels and field gradients, in VASP, 2 runs (168 to 169 atoms): 653 to 655 s each on 16 vCPUs (AMD EPYC, Intel Xeon).", "r²SCAN single point with a core hole, and its absorption at that density, in VASP, 2 runs (168 to 169 atoms): 2,551 to 2,881 s each on 16 vCPUs (AMD EPYC, Intel Xeon).", "r²SCAN single point with half a core hole, and its absorption at that density, in VASP, 2 runs (168 to 169 atoms): 1,750 to 1,961 s each on 16 vCPUs (AMD EPYC, Intel Xeon).", "LAK single point with a core hole, and its absorption at that density, in VASP, 2 runs (168 to 169 atoms): 1,804 to 2,816 s each on 16 vCPUs (AMD EPYC).", "LAK ground state, with core levels and field gradients, in VASP, 2 runs (168 to 169 atoms): 850 to 1,372 s each on 16 vCPUs (AMD EPYC, Intel Xeon)."]}